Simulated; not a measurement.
{"formula": "La5Mg2Ru3", "space_group": "I2_13", "property": "Mössbauer parameters", "of": {"nucleus": "99Ru"}, "method": {"name": "r²SCAN", "program": "dft", "known_error": "In our tests its isomer shifts missed 11 measured ones by 0.06 mm/s on average, of a range of 1.9."}, "notes": ["The parameters are for atoms at rest. Velocities are for the γ ray of 89.4 keV. The coupling is eQVzz, for the excited level's tabulated quadrupole moment Q of +231 mb (Stone, IAEA, INDC(NDS)-0833, 2021).", "The isomer shift is against Ru metal, from the density at the nucleus by a straight line that is fitted to the measured shifts of 11 sites. Four of those are complex ions, which we calculated in salts of our own choice. We haven't compared this nucleus's calculated couplings with measured ones."], "values": {"sites": {"Ru": {"isomer_shift_mm_per_s": 0.09, "quadrupole_coupling_mm_per_s": -1.1, "Vzz_1e21_V_per_m2": -14.1, "asymmetry": 0.51, "Vzz_axis": "at 41° to its shortest bond (to Mg)"}}}, "structure": {"cell": {"a": 10.067}, "sites": [["La", "8a", 0.1042, 0.1042, 0.1042], ["La", "12b", 0.4306, 0, 0.25], ["Mg", "8a", 0.2962, 0.2962, 0.2962], ["Ru", "12b", 0.8828, 0, 0.25]], "relaxed_in": "r²SCAN", "starting_structure": "a guess, made by putting other elements into another crystal's structure, and relaxing or resizing it with learned potentials"}, "ground_state": {"method": "r²SCAN", "program": "dft", "energy_above_hull_meV_per_atom": 0, "magnetic_order": "none"}, "notes_on_the_results": {"notes": ["By Löwdin's projections, Ru's d orbitals hold 7.67 electrons, and dxy + dx²−y² − (dxz + dyz)/2 − dz² is −0.02, with z along the axis of Vzz. These counts move charge from anions to cations, so they compare only between sites with like neighbours, and to about 0.03 electron. A positive imbalance makes Vzz more positive, but uneven p orbitals, which aren't counted, often outweigh it."]}, "run_times": {"this_property": ["r²SCAN single point with electric field gradients, 2 runs (20 atoms): 25 s (6×6×6 k-mesh) and 42 s (8×8×8 k-mesh) on 16 vCPUs (Intel Xeon).", "r²SCAN single point (20 atoms, 6×6×6 k-mesh): 35 s on 16 vCPUs (Intel Xeon).", "Together these used 27 vCPU-minutes."]}}